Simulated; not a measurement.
{"formula": "AgHf(BO3)2", "space_group": "C2/c", "property": "orbital make-up of the electronic states", "method": {"name": "r²SCAN, with Löwdin's projections of the states", "program": "our DFT code", "known_error": "In our tests on 61 crystals, our DFT code and VASP agreed within 0.05 eV on a centre and 1 point on a share nine times in ten, but another choice of orbitals often changes a share by 10 to 60% of itself, and typically moves a centre by 0.1 eV, or by 0.3 for an early metal's d and 0.7 for a metal's p."}, "notes": ["Our DFT code projects the states on free atoms' orbitals, made orthogonal by Löwdin's method, and our own script averages over energy, so counts and shares are approximate.", "A shell's centre is the mean energy of the middle 80% of its filled states, over all its element's atoms, and its marks are the means around their 10% and 90% points. Its count includes its share of the bonds, so a formally empty shell has one too.", "What a shell has below the lowest energy that is counted, as in the 2s bands of N, O and F, is left out, so its count can be short.", "Energies are from the valence-band top, and states are counted down to −12 eV. A shell may have gaps between its marks, so its centre is a mean and needn't be a level. Weight in a distant band can pull a mark far out, and the centre too.", "The shares of the highest filled and the lowest empty state are means over any states that are degenerate with them. Those within 0.3 eV can differ, since a flatter band nearby can outweigh that state.", "The rest of the states lies in shells that aren't named, such as most elements' outer s, or in no orbital, as between the atoms. Most metals' empty p shells aren't projected on, so their neighbours' counts and shares take in part of that weight.", "These states are calculated without spin–orbit coupling, which would split Hf 5d.", "The remaining notes are on the crystal's structure and ground state.", "r²SCAN can choose the wrong magnetic order, or give one to a crystal that really has none."], "caution": "The crystal's structure or ground state is in some doubt; see the notes after the results.", "values": {"filled_shells": {"Ag 4d": {"electrons_per_atom": 9.5, "centre_eV": -2.68, "lower_mark_eV": -4.7, "upper_mark_eV": -1.0}, "Hf 5d": {"electrons_per_atom": 1.7, "centre_eV": -4.53, "lower_mark_eV": -7.0, "upper_mark_eV": -1.8}, "B 2p": {"electrons_per_atom": 1.0, "centre_eV": -5.13, "lower_mark_eV": -6.4, "upper_mark_eV": -2.6}, "O 2p": {"electrons_per_atom": 4.9, "centre_eV": -3.54, "lower_mark_eV": -6.6, "upper_mark_eV": -1.0}}, "shares_within_0.3_eV_of_the_valence_band_top_percent": {"O 2p": 62, "Ag 4d": 31, "Hf 5d": 1, "B 2p": 1, "the rest": 4}, "shares_within_0.3_eV_of_the_conduction_band_bottom_percent": {"O 2p": 50, "Ag 4d": 42, "Hf 5d": 1, "B 2p": 1, "the rest": 6}, "shares_of_the_highest_filled_state_percent": {"O 2p": 62, "Ag 4d": 33, "Hf 5d": 1, "B 2p": 1, "the rest": 3}, "shares_of_the_lowest_empty_state_percent": {"O 2p": 48, "Ag 4d": 43, "Hf 5d": 1, "B 2p": 1, "the rest": 7}}, "structure": {"cell": {"a": 7.279, "b": 9.804, "c": 6.509, "beta": 109.4}, "sites": [["Ag", "4e", 0, 0.0906, 0.25], ["Hf", "4e", 0, 0.5672, 0.25], ["B", "8f", 0.2429, 0.3395, 0.254], ["O", "8f", 0.0877, 0.3974, 0.0915], ["O", "8f", 0.1767, 0.0672, 0.5843], ["O", "8f", 0.2082, 0.2927, 0.7563]], "relaxed_in": "r²SCAN", "starting_structure": "a calculated one from the Alexandria database"}, "ground_state": {"method": "r²SCAN", "program": "our DFT code", "energy_above_hull_meV_per_atom": 95, "magnetic_order": "antiferromagnetic"}, "notes_on_the_results": {"notes": ["The remaining notes are on the crystal's structure and ground state.", "Without a U, the gap in r²SCAN of a compound with moments on an open d shell can be several times too narrow."]}, "run_times": {"this_property": ["Our DFT code, r²SCAN single point with density of states (40 atoms, 75 k-points, 432-point k-mesh for the density of states, spin-polarised): 2.3 min on 16 vCPUs (AMD EPYC)."]}}